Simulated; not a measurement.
{"formula": "AgInTeS", "space_group": "I2_12_12_1", "property": "dielectric response", "method": {"name": "r²SCAN perturbation theory for the field, and r²SCAN+rVV10 finite displacements for the vibrations, at 0 K", "program": "dft", "known_error": "In our tests against measurements, in r²SCAN, electronic permittivities over 5, in transition metals' compounds, were typically 16% too high (12 crystals)."}, "notes": ["In our tests on crystals that have gaps under 1.5 eV and no Pb or Bi, the electronic permittivity was up to 40% off.", "The indices and the reflectance, at normal incidence, hold well below the gap and above the vibrations, and the polarisability is by Clausius and Mossotti's relation. A single permittivity is a mean over directions, and the single index and the reflectance follow from the mean electronic permittivity. The principal indices are listed lowest first, and the birefringence is their spread.", "Tensors have x along a and y in the plane of a and b, and a Born tensor is that of the atom at its site's listed position, with a row for each direction of the field.", "The listed frequencies are harmonic, at Γ and transverse, with each degenerate set given once, and a negative one is imaginary. Stability away from Γ wasn't calculated.", "The values leave out spin–orbit coupling.", "The remaining notes are on the crystal's structure and ground state.", "r²SCAN+rVV10 puts Cu's and Ag's filled d levels too high, so such a compound's gap is typically 0.6 to 1.1 eV too narrow, and can close.", "With spin–orbit coupling a gap in r²SCAN+rVV10 is usually too narrow, so it needn't be nearer the real one than the gap without."], "caution": "Some of these results are doubtful; see the notes after them.", "values": {"static_permittivity": null, "electronic_permittivity": 8.16, "ionic_permittivity": null, "refractive_index": 2.86, "principal_refractive_indices": [2.848, 2.855, 2.865], "birefringence": 0.017, "reflectance_below_the_gap": 0.232, "electronic_polarisability_Å3_per_formula_unit": 19.1, "static_permittivity_tensor": null, "electronic_permittivity_tensor": [[8.15, 0, 0], [0, 8.21, 0], [0, 0, 8.11]], "born_charges_e": [{"site": "Ag", "mean": 1.16, "tensor": [[1.17, -0.18, 0], [-0.01, 1.2, 0], [0, 0, 1.11]]}, {"site": "In", "mean": 2.87, "tensor": [[2.82, -0.27, 0], [0.32, 2.78, 0], [0, 0, 3.01]]}, {"site": "Te", "mean": -1.66, "tensor": [[-1.39, 0, 0], [0, -1.8, -0.7], [0, -0.53, -1.79]]}, {"site": "S", "mean": -2.38, "tensor": [[-2.6, 0, -0.7], [0, -2.18, 0], [-0.74, 0, -2.34]]}], "infrared_active_frequencies_cm-1": [-6, 33, 44, 58, 64, 91, 119, 126, 128, 161, 179, 181, 208, 212, 269, 290, 296], "permittivity_that_each_adds": null, "other_optical_frequencies_cm-1": [51, 117, 161, 274], "highest_polar_longitudinal_frequency_cm-1": 313}, "structure": {"cell": {"a": 6.017, "b": 6.318, "c": 11.949}, "sites": [["Ag", "4c", 0, 0.25, 0.0927], ["In", "4c", 0, 0.25, 0.6194], ["Te", "4a", 0.7733, 0, 0.25], ["S", "4b", 0.25, 0.975, 0]], "relaxed_in": "r²SCAN+rVV10", "starting_structure": "a calculated one, made by putting other elements into a structure from the Materials Project or the Crystallography Open Database and relaxing it with the learned potential PET-OMat"}, "ground_state": {"method": "r²SCAN+rVV10", "program": "dft", "energy_above_hull_meV_per_atom": 44, "magnetic_order": "none"}, "notes_on_the_results": {"notes": ["The least direct gap is only 0.72 eV in r²SCAN+rVV10, whose gaps are usually too narrow, so the electronic permittivity and the figures that grow with it may be too large. In our tests r²SCAN's ε∞ was 7% above measurement in GaAs, but 29% in Cu₂O, whose band edge has d states.", "The static permittivity is too unsure to count as a result. A polar vibration, at 6i cm⁻¹, is too near zero to tell whether the crystal would distort, since for such a vibration a real frequency under 20 cm⁻¹ can't be told from an imaginary one. From the electrons and the real vibrations alone, the static permittivity would be 11.3 along a, 10.7 along b and 11.3 along c, with a mean of 11.1.", "The lowest optical vibration's kinetic energy is 69% Ag, 15% Te and 11% In, and the highest one's 92% S."]}, "run_times": {"this_property": ["r²SCAN+rVV10 finite-difference Γ-point phonons with their ground state, 2 runs (8 atoms): 1.9 min (180 k-points) and 5.5 min (720 k-points) on 16 vCPUs (AMD EPYC).", "r²SCAN DFPT permittivity and Born charges with their ground state (8 atoms, 180 k-points, further k-points of its own for the field's response): 64 s on 16 vCPUs (AMD EPYC).", "Together these used 2.3 vCPU-hours."]}}